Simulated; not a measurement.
{"formula": "MnNiAu", "space_group": "Cmcm", "property": "orbital make-up of the electronic states", "method": {"name": "r²SCAN, with Löwdin's projections of the states", "program": "our DFT code", "known_error": "In our tests on 61 crystals, our DFT code and VASP agreed within 0.05 eV on a centre and 1 point on a share nine times in ten, but another choice of orbitals often changes a share by 10 to 60% of itself, and typically moves a centre by 0.1 eV, or by 0.3 for an early metal's d and 0.7 for a metal's p."}, "notes": ["Our DFT code projects the states on free atoms' orbitals, made orthogonal by Löwdin's method, and our own script averages over energy, so counts and shares are approximate.", "A shell's centre is the mean energy of the middle 80% of its filled states, over all its element's atoms, and its marks are the means around their 10% and 90% points. Its count includes its share of the bonds, so a formally empty shell has one too.", "Energies are from the Fermi level, and states are counted down to −12 eV. A shell may have gaps between its marks, so its centre is a mean and needn't be a level. Weight in a distant band can pull a mark far out, and the centre too.", "Densities of states are of both spins, and are converged to about 5%, except beside narrow peaks and in dips. Those at the Fermi level are averaged over about 0.1 eV, so beside a steep edge they take in its tail.", "The rest of the states lies in shells that aren't named, such as most elements' outer s, or in no orbital, as between the atoms. Most metals' empty p shells aren't projected on, so their neighbours' counts and shares take in part of that weight.", "These states are calculated without spin–orbit coupling, which would split Au 5d.", "The remaining notes are on the crystal's structure and ground state.", "r²SCAN can give a metal moments that are too large, or that the real one lacks, and can choose the wrong order.", "r²SCAN's large moments on Mn made several metals' volumes over 5% too large in our tests."], "values": {"filled_shells": {"Mn 3d": {"electrons_per_atom": 5.6, "centre_eV": -3.08, "lower_mark_eV": -5.3, "upper_mark_eV": -1.2}, "Ni 3d": {"electrons_per_atom": 8.9, "centre_eV": -1.65, "lower_mark_eV": -3.7, "upper_mark_eV": -0.7}, "Au 5d": {"electrons_per_atom": 9.7, "centre_eV": -5.23, "lower_mark_eV": -6.5, "upper_mark_eV": -2.8}}, "states_at_the_fermi_level_per_eV_per_atom": 0.38, "mean_states_per_eV_per_atom_in_ranges_from_the_fermi_level": {"−1.5 to 0 eV": 1.41, "−0.3 to 0 eV": 0.37, "0 to 0.3 eV": 0.41, "0 to 1.5 eV": 0.49}, "shares_at_the_fermi_level_percent": {"Ni 3d": 38, "Mn 3d": 19, "Au 5d": 6, "the rest": 36}, "states_at_the_fermi_level_per_eV_per_atom_of_its_element": {"Mn 3d": 0.22, "Ni 3d": 0.43, "Au 5d": 0.073}}, "structure": {"cell": {"a": 3.82, "b": 11.363, "c": 3.907}, "sites": [["Mn", "4c", 0, 0.1013, 0.25], ["Ni", "4c", 0, 0.7486, 0.25], ["Au", "4c", 0, 0.4094, 0.25]], "relaxed_in": "r²SCAN", "starting_structure": "a calculated one from the Alexandria database"}, "ground_state": {"method": "r²SCAN", "program": "our DFT code", "energy_above_hull_meV_per_atom": 68, "magnetic_order": "antiferromagnetic"}, "notes_on_the_results": {"notes": ["Within 1.5 eV of the Fermi level the density of states, per eV and atom and averaged over about 0.1 eV, is highest (2.63) at −1.15 eV. It stays above half of that from −1.83 to −0.83 eV, which reaches beyond those 1.5 eV. Within 1.5 eV of the Fermi level it is lowest (0.26) at +0.70 eV."]}, "run_times": {"this_property": ["Our DFT code, r²SCAN single point with density of states (12 atoms, 243 k-points, 1,734-point k-mesh for the density of states, spin-polarised): 47 s on 16 vCPUs (AMD EPYC)."]}}